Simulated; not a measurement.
{"formula": "CaPuGe2O7", "space_group": "C2", "property": "relaxed structure and formation energy", "method": {"name": "r²SCAN", "program": "dft", "known_error": "On compounds of Pa to Cm in our tests, with or without rVV10, it missed over 50 measured formation enthalpies by 0.07 to 0.08 eV per atom and 147 volumes by 2.2% on average."}, "notes": ["A learned potential took the relaxation's first steps, and DFT finished it. No distortion of lower symmetry was looked for, except any that an order of spins or orbitals brings, so the crystal may be unstable against one.", "The values with spin–orbit coupling rest on a further run, with no atom moved and the spins started along c. All the others leave it out. With Pa to Cm we haven't tested the coupling's effect on the formation energy against measurement, and it can differ much between functionals and between programs.", "The hull is built from a list of measured and predicted phases of these elements, in the same method. Most of those were relaxed by a learned potential and then loosely by DFT, which in a few left the potential's cell as it was.", "In our tests the cohesive energies of Th to Cm missed by up to 1 eV per atom.", "The density takes Pu's mass number as 244.", "A label such as O1 counts that element's sites, in the structure's order.", "Our list of phases has no other structure of this formula, so none was compared.", "A partly filled 5f shell has several states in r²SCAN, and a calculation can end in one that is up to 0.1 eV per atom above the lowest, with another gap and another ranking of the magnetic orders.", "The moments on plutonium are the spins alone, without the orbital moment, which opposes the spin and is usually as large or larger. The real moments on plutonium, and their order, may be quite different, or they may vanish.", "Plutonium has no stable isotope, so this crystal is radioactive.", "r²SCAN can choose the wrong magnetic order, or give one to a crystal that really has none."], "caution": "Some of these results are doubtful; see the notes after them.", "structure": {"cell": {"a": 7.099, "b": 9.267, "c": 4.954, "beta": 102.37}, "sites": [["Ca", "2a", 0, 0, 0], ["Pu", "2a", 0, 0.6131, 0], ["Ge", "4c", 0.2195, 0.2928, 0.414], ["O", "2b", 0, 0.2439, 0.5], ["O", "4c", 0.1103, 0.802, 0.2746], ["O", "4c", 0.2087, 0.4518, 0.2226], ["O", "4c", 0.2437, 0.6431, 0.7858]], "relaxed_in": "r²SCAN", "before_relaxation": {"source": "a calculated one from the Alexandria database", "space_group": "C2", "cell": {"a": 7.153, "b": 9.255, "c": 5.028, "beta": 102.13}, "sites": [["Ca", "2a", 0, 0, 0], ["Pu", "2a", 0, 0.6146, 0], ["Ge", "4c", 0.2177, 0.2905, 0.4145], ["O", "2b", 0, 0.2326, 0.5], ["O", "4c", 0.1129, 0.7997, 0.2735], ["O", "4c", 0.2044, 0.4523, 0.2264], ["O", "4c", 0.242, 0.6403, 0.7872]]}}, "values": {"formation_energy_eV_per_atom": -2.576, "energy_above_hull_meV_per_atom": 62, "cohesive_energy_eV_per_atom": 5.57, "band_gap_eV": 1.3, "gap_is_direct": false, "least_direct_gap_eV": 1.38, "density_g_per_cm3": 5.65, "volume_Å3_per_atom": 14.47, "magnetic_order": "ferromagnetic", "kind_of_order_is_decided_in_this_method": false, "net_moment_μB_per_formula_unit": 4.0, "formation_energy_with_spin_orbit_eV_per_atom": -2.59, "band_gap_with_spin_orbit_eV": 1.4, "dimensions_of_bonding": 3, "is_polar": true, "nearest_neighbours_Å": {"Ge–O": 1.75, "Pu–O": 2.22, "Ca–O": 2.32}, "neighbours": {"Ca": "6 O (4 at 2.32 and 2 at 2.58 Å)", "Pu": "6 O (2 at 2.22, 2 at 2.23 and 2 at 2.25 Å) [PuO₆ octahedron, angles 78 to 110°]", "Ge": "4 O (2 at 1.75 and 2 at 1.76 Å) [GeO₄ tetrahedron, angles 100 to 114°]", "O1": "2 Ge at 1.76 Å (150° apart)", "O2, O3 and O4": "1 Ge at 1.75 to 1.76 Å, 1 Pu at 2.22 to 2.25 Å and 1 Ca at 2.32 to 2.58 Å"}, "shortest_distances_of_other_pairs_Å": {"Ge–Ge": 3.4, "Ca–Ge": 3.55, "Pu–Ge": 3.56, "Ca–Pu": 3.59}, "lowest_mixture_of_other_formulas": [{"formula": "CaGe2O5", "space_group": "Pbam", "share_of_atoms": 0.727, "formation_energy_eV_per_atom": -2.285, "structure_is_from": "the Materials Project"}, {"formula": "PuO2", "space_group": "Fm-3m", "share_of_atoms": 0.273, "formation_energy_eV_per_atom": -3.581, "structure_is_from": "the Materials Project"}], "energy_above_that_mixture_meV_per_atom": 62}, "notes_on_the_results": {"notes": ["The lowest orders that were compared lie within 1 meV per magnetic atom of each other, so in this method the crystal would order only below about 10 K, if at all, unless other pairs of spins couple more strongly.", "Through its 6 O, Ca shares edges with 3 Pu, and corners with 6 Ge. Through its 6 O, Pu shares edges with 3 Ca, and corners with 6 Ge. Through its 4 O, Ge shares corners with 3 Ca, 3 Pu and 1 Ge (Ge–O–Ge 150°).", "The formation energy is relative to fcc Ca, distorted δ-Pu (not its usual form, antiferromagnetic in r²SCAN, unlike the real metal), diamond Ge and O₂ molecules.", "The CaGe₂O₅ in the mixture lies 2 meV per atom below a measured form, which is in space group P-1 (COD 8103645).", "The magnetic order is undecided, since the lowest states are too close to rank with confidence.", "A distortion to a lower symmetry strains the crystal by up to 0.5% and shifts atoms by up to 0.05 Å, which is averaged out in the structure that is given. Before that averaging, Pu has 6 O at 2.21 to 2.26 Å.", "The band gap is indirect, from Γ to a point near k = (0.22, 0.45, −0.43). Both edges of the gap belong to the majority spin. The least direct gap within one spin lies at the zone-boundary point k = (0, 0, 0.5). r²SCAN puts the filled 5f levels of plutonium too high and the empty ones too low, so the real gap may be much wider than r²SCAN's, as it was by 1.5 to 2 eV in our tests of three dioxides. Here k is in the reciprocal axes of the conventional cell."]}, "run_times": {"relaxation_and_ground_state": ["The learned potential PET-OMat, first guess at the structure, which DFT may not use (11 atoms): 8 s on 4 vCPUs (AMD EPYC).", "r²SCAN single point, 8 runs (spin-polarised): from 46 s (11 atoms, 60 k-points, light settings) to 2.0 min (22 atoms, 30 k-points, light settings) on 4 vCPUs (Intel Xeon), summing to 9.2 min.", "r²SCAN single point, 8 runs (spin-polarised): from 34 s (22 atoms, 40 k-points, light settings) to 8.8 min (22 atoms, 128 k-points) on 16 vCPUs (Intel Xeon), summing to 20 min.", "r²SCAN relaxation (11 atoms, 60 k-points, spin-polarised, 8 steps): 81 s on 16 vCPUs (Intel Xeon).", "r²SCAN relaxation (22 atoms, 128 k-points, spin-polarised, 10 steps): 20 min on 32 vCPUs (Intel Xeon).", "r²SCAN relaxation, with its SCF unconverged (22 atoms, 128 k-points, spin-polarised): 9.6 min on 16 vCPUs (Intel Xeon).", "r²SCAN single point with band energies, 2 runs (11 atoms, 280 k-points, spin-polarised): 2.7 min (bands at 44 k-points) and 4.0 min (bands at 216 k-points) on 16 vCPUs (Intel Xeon).", "r²SCAN single point with band energies (11 atoms, 48 k-points, bands at 18 k-points, spin-polarised): 2.3 min on 4 vCPUs (Intel Xeon).", "r²SCAN+SOC single point with band energies, 2 runs (11 atoms, 48 k-points): 4.9 min (bands at 18 k-points) and 14 min (with a search for the band edges over many further k-points) on 16 vCPUs (Intel Xeon).", "Together these used 26 vCPU-hours."]}}